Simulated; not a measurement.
{"formula": "Ba4Au2Bi5", "space_group": "P2/m", "property": "Mössbauer parameters", "of": {"nucleus": "197Au"}, "method": {"name": "r²SCAN+rVV10", "program": "dft", "known_error": "Those of linear gold(I) were 11 to 38% too small, and those of square-planar gold(III) up to 1.9 mm/s off, most of all where the measured one is near zero."}, "notes": ["Spin–orbit coupling is left out, which can move the gradients at and beside Au and Bi. In our tests it moved some heavy elements' by next to nothing, and Bi's in Bi₂Se₃ by over half.", "The line was fitted to shifts from −1.47 to +2.45 mm/s, so one outside that range may be further off."], "structure": {"cell": {"a": 8.126, "b": 4.947, "c": 9.662, "beta": 90.84}, "sites": [["Ba", "2m", 0.2517, 0, 0.3887], ["Ba", "2m", 0.2727, 0, 0.8673], ["Au", "2n", 0.4113, 0.5, 0.6167], ["Bi", "1b", 0, 0.5, 0], ["Bi", "2n", 0.0665, 0.5, 0.6578], ["Bi", "2n", 0.3879, 0.5, 0.1294]], "relaxed_in": "r²SCAN+rVV10", "starting_structure": "a calculated one from the Alexandria database"}, "values": {"sites": {"Au": {"isomer_shift_mm_per_s": null, "quadrupole_splitting_mm_per_s": 4.46, "Vzz_1e21_V_per_m2": 39.6, "asymmetry": 0.62, "Vzz_axis": "along b"}}}, "ground_state": {"method": "r²SCAN+rVV10", "program": "dft", "energy_above_hull_meV_per_atom": 66, "magnetic_order": "none"}, "notes_on_the_results": {"notes": ["The parameters are for atoms at rest. Velocities are for the γ ray of 77.3 keV. The splitting has the sign of eQVzz, for the ground level's tabulated quadrupole moment Q of +547 mb (Stone, IAEA, INDC(NDS)-0833, 2021).", "At Au the isomer shift comes out as +3.97 mm/s.", "By Löwdin's projections in the DFT code, Au's d orbitals hold 9.71 electrons, and dxy + dx²−y² − (dxz + dyz)/2 − dz² is −0.02, with z along the axis of Vzz. These counts move charge from anions to cations, so they compare only between sites with like neighbours, and to about 0.03 electron. A positive imbalance makes Vzz more positive, but uneven p orbitals, which aren't counted, often outweigh it.", "The isomer shift is against a source in Pt, from the density at the nucleus by a straight line that is fitted to the measured shifts of 12 sites. It misses those by nearly a fifth of their range, so the shift isn't given as a value."]}, "run_times": {"this_property": ["r²SCAN+rVV10 single point with electric field gradients (11 atoms, 480 k-points): 1.8 min on 4 vCPUs (Intel Xeon).", "r²SCAN+rVV10 single point with electric field gradients on a coarser k-mesh as a check (11 atoms, 240 k-points): 46 s on 4 vCPUs (Intel Xeon).", "r²SCAN+rVV10 single point (11 atoms, 240 k-points): 27 s on 16 vCPUs (AMD EPYC).", "Together these used 18 vCPU-minutes."]}}